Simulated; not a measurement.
{"formula": "Cs4NaCr3Br12", "space_group": "Im-3m", "property": "Bader charges", "method": {"name": "r²SCAN+U+rVV10 (U = 1 eV on Cr), with Bader's analysis of the density", "program": "our DFT code", "known_error": "In our tests on over 100 crystals, our DFT code's and VASP's mean charges of an element differed by 0.01 e in the median, and by about 0.3 e at most, in perchlorates, where our DFT code's match a calculation with all the electrons."}, "notes": ["A Bader charge is not an oxidation state: in a salt it's usually smaller, and in an alloy it also counts how the atoms share the space.", "Our own script averages the atoms' charges, and gives any maximum of the density on a bond between two like atoms of a non-metal or metalloid to those atoms.", "Electrons between the atoms, as in an electride, count as an atom's unless the density has a maximum there.", "The remaining notes are on the crystal's structure and ground state.", "r²SCAN+U+rVV10 can choose the wrong magnetic order, or give one to a crystal that really has none."], "caution": "The crystal's structure or ground state is in some doubt; see the notes after the results.", "values": {"mean_charges_e": {"Cs": 0.85, "Na": 0.87, "Cr": 1.37, "Br": -0.7}, "mean_basin_volumes_Å3": {"Cs": 36.3, "Na": 8.9, "Cr": 11.5, "Br": 35.1}}, "structure": {"cell": {"a": 10.689}, "sites": [["Cs", "8c", 0.25, 0.25, 0.25], ["Na", "2a", 0, 0, 0], ["Cr", "6b", 0, 0.5, 0.5], ["Br", "12d", 0.25, 0, 0.5], ["Br", "12e", 0.266, 0, 0]], "relaxed_in": "r²SCAN+U+rVV10 (U = 1 eV on Cr)", "starting_structure": "a calculated one from the Alexandria database"}, "ground_state": {"method": "r²SCAN+U+rVV10", "program": "our DFT code", "energy_above_hull_meV_per_atom": 5, "magnetic_order": "ferromagnetic"}, "notes_on_the_results": {"notes": ["The remaining notes are on the crystal's structure and ground state.", "The gap depends on the magnetic order: on the k-points of the final runs in r²SCAN+U+rVV10, an order with opposed spins at +16.0 meV per Cr has a gap of about 0.3 eV, where the given order has none.", "The Cr ions lie on a symmetry axis and, by a rough count from the net moment, may have their d level partly filled, and no run started from a Jahn–Teller distortion that alternates from ion to ion. So r²SCAN+U+rVV10 could have missed a gap that needs such a distortion, or an order of the orbitals or charges.", "The crystal comes out as a metal with its U, which suits insulators: a U favours moments, and an order of charges or orbitals that would open a gap can be missed."]}, "run_times": {"this_property": ["Our DFT code, r²SCAN+U+rVV10 single point with Bader charges (20 atoms, 256 k-points, spin-polarised): 84 s on 16 vCPUs (Intel Xeon)."]}}